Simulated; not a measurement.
{"formula": "Tm3Ru", "space_group": "Pnma", "property": "optical response and colour of a metal", "method": {"name": "r²SCAN", "program": "our DFT code", "known_error": "In our tests on 21 metals, its reflectance near 633 nm missed the measured one by 4 percentage points in the median, but by 19 to 28 in copper, TiN and AuAl₂, and in an earlier test by 38 in VN."}, "notes": ["The spectrum is that of independent particles, without local fields or spin–orbit coupling. The free electrons' damping isn't calculated, but taken as 0.1 eV. The transitions between bands are smeared by 0.1 eV, and their lifetimes, which would smooth peaks and dips, are left out.", "A reflectance is a flat surface's at normal incidence, and the colour is that of its mirror reflection in daylight. They and ε are means over polarisations. The film is free-standing and has that mean ε, and the sunlight is AM1.5G. The sphere is far smaller than the wavelength, and a value for a range is a mean over photon energy. The dip is the lowest clear local minimum from 390 to 750 nm, and its place is only rough.", "The 4f electrons of Tm are held in the core, so every transition from or to them is missing.", "The lowest plasmon is taken as the first energy at which ε₁ rises through zero with an ε₂ under 2, or under 5 if that zero is sharp. The strongest peak of energy loss can lie far higher. Over 8 eV ε₁ often grazes zero, so the plasmon can be many eV wide, and another zero could have counted. Its energy hasn't been tested against measurement.", "The remaining notes are on the crystal's structure and ground state.", "Tm is calculated as trivalent, with its 4f electrons held in the core, so their moment and levels are left out. Its PAW file is pslibrary's, regenerated with an added f projector that was set by agreement with VASP."], "structure": {"cell": {"a": 7.191, "b": 8.942, "c": 6.191}, "sites": [["Tm", "4c", 0.0431, 0.25, 0.1295], ["Tm", "8d", 0.1759, 0.064, 0.6694], ["Ru", "4c", 0.3859, 0.25, 0.9667]], "relaxed_in": "r²SCAN", "starting_structure": "a calculated one from the Materials Project"}, "values": {"unscreened_plasma_energy_of_free_electrons_eV": 1.97, "least_unscreened_plasma_energy_over_polarisations_eV": 1.8, "polarisation_of_plasmon_and_onset": "along b", "lowest_plasmon_eV": 13.12, "interband_onset_eV": null, "reflectance_percent": {"450 nm": 52, "550 nm": 52, "633 nm": 52, "650 nm": 52}, "permittivity_at_633_nm": {"ε1": 2.8, "ε2": 21}, "dip_in_reflectance": {"wavelength_nm": 740, "reflectance_percent": 51}, "interband_ε2": {"0.5 eV": 70, "0.75 eV": 49, "1 eV": 37, "1.25 eV": 28, "1.5 eV": 20, "2 eV": 20, "3 eV": 16, "5 eV": 5.6}, "colour_CIELAB": {"L*": 77, "a*": 0, "b*": 0, "C*": 0}, "sunlight_absorbed_by_an_opaque_piece_percent": 44, "daylight_through_a_10_nm_film_percent": 23, "width_of_hyperbolic_range_eV": 0.0, "absorption_of_a_small_sphere_in_water_um2_per_um3": {"400 to 700 nm": 14, "700 to 1350 nm": 5.7}, "mean_interband_ε2_from_800_to_2500_nm": 39}, "ground_state": {"method": "r²SCAN", "program": "our DFT code", "energy_above_hull_meV_per_atom": 0, "magnetic_order_without_4f_moments": "none"}, "notes_on_the_results": {"notes": ["The free electrons' plasma energy is 1.97 eV (1.8 along a, 2.2 along b and 1.9 along c). The plasmon is given for light polarised along b, where the crystal conducts best. That polarisation's ε₁ first rises through zero at 0.34 eV, but with an ε₂ of 85 that is too damped to count as a plasmon. The lowest zero that is sharp, or has little loss, is the plasmon at 13.12 eV.", "For light polarised along b, the ε₂ of the transitions between bands is already over 1 at 0.3 eV, the lowest energy that is looked at, so no onset is given. A clear window, in which it stays under 1 just above the plasmon, is looked for only where the plasmon lies under 5 eV.", "At 633 nm, depending on the polarisation, it reflects 55% along a, 50% along b and 51% along c, a contrast of 5 points.", "The absorption of a small sphere of it in water has no strong, clear peak between 0.5 and 5 eV, but rises to 98 μm² per μm³ by 5 eV. The sphere's plasmon needs ε₁ near −3.5 and a small ε₂.", "From 0.57 eV to 1.64 eV, ε₁ is negative for one polarisation and positive for another, and that is the widest of several such stretches. But to count as hyperbolic it has to be larger in size than ε₂ in both, and no such range is 0.05 eV wide. Within that stretch it comes nearest at 1.50 eV, where ε is 2.5 + 21i along a, 2.9 + 21i along b and −2.8 + 19i along c."]}, "run_times": {"this_property": ["Our DFT code, r²SCAN single point with independent-particle optics (16 atoms, 160 k-points, 190 empty bands): 46 min on 16 vCPUs (AMD EPYC)."]}}